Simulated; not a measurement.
{"material": "amorphous SiO₂/largely crystalline HfO₂ with an oxide layer of 50% Gd and 50% La", "family": "dipole layers between amorphous silica and largely crystalline hafnia", "design": {"dopant": "La", "codopant": "Gd", "share": 50}, "added_cations_1e14_per_cm2": {"Gd": 3.63, "La": 3.63}, "method": "Learned potentials made this structure. NEP89 quenched the two films, and PET-MAD relaxed them, and then, with every mass set to 25 u, melted the middle of the stack at 5000 K, held it at 3200 K for 4.5 ps, cooled it to 1400 K in 9 ps and then to 100 K, and relaxed it. r²SCAN in VASP at 420 eV (PAW, Γ point, dipole correction) then relaxed it for up to 12 steps, towards 0.12 eV/Å. Atoms tagged 0 stayed where the potentials put them, and those tagged 2 moved as one body. A threshold shift is the vacuum step of a blank, which is the same stack with a layer of HfO₂, less this stack's. The learned potential is poor for open 4f shells, so it melted Y in place of Gd, and only the DFT relaxation tells the two apart. There Gd is trivalent, with its 4f electrons held in the core, so their levels are left out of the gap. Our DFT code has no PAW file of Eu, Gd or Yb with 4f in the core, so VASP calculated these cells. The undoped ones are our DFT code's.", "check_against_measurements": "This method missed its check: for six elements, differences between mean shifts were 0.32 V off, where 0.25 was allowed and predicting no change gives 0.44. That supports a large change's direction, and not its size. The other quantities are unchecked. Measured with Gd alone, in other stacks: about −0.35 V from a cap of unknown dose, though +0.11 V without the gate's silicon overlayer (Caraveo-Frescas et al., Applied Physics Letters, 2012).", "limits": "There is no silicon channel, gate metal or fixed charge, and the layer was put at the interface by hand. The potentials have no explicit long-range electrostatics. PET-MAD's energies favour large dipoles more than r²SCAN's do, so it probably exaggerates differences between layers. The slab's free faces can set its gap. The melt's height is fixed by an assumed volume for each oxide, which the added thickness mostly repeats.", "note": "This is one small glass. Its step scatters from glass to glass by 0.6 to 1.2 V, depending on the layer, so only the mean of many is a prediction. A state's shares are of its weight inside VASP's PAW spheres, and another division would give other shares.", "zero_of_the_shifts": "The blank only adds HfO₂ to HfO₂, which should shift nothing, yet its vacuum step lies 0.26 ± 0.05 V from that of the stack with no layer, for an unknown cause. So the zero of these shifts is unsure by about that much, and those from the blank were mostly more negative than the measured ones.", "threshold_shift_of_all_cells_V": {"mean": -0.617, "standard_error": 0.077, "cells": 128, "mean_from_the_stack_with_no_layer": -0.352}, "r2SCAN": {"vacuum_step_hafnia_less_silica_eV": -1.04, "slab_gap_eV": 4.243, "highest_filled_state_shares": {"O": 0.91, "Si": 0.0, "Hf": 0.07, "La": 0.0, "Gd": 0.02}, "lowest_empty_state_shares": {"O": 0.16, "Si": 0.01, "Hf": 0.33, "La": 0.43, "Gd": 0.07}, "threshold_shift_V": -0.48, "largest_force_left_eV_per_angstrom": 0.203, "dopants": {"Gd": {"effective_coordination_number": 5.43, "oxygen_bond_angstrom": 2.279, "share_of_its_oxygens_on_Si": 0.45, "share_of_its_oxygens_on_Hf": 0.7}, "La": {"effective_coordination_number": 4.91, "oxygen_bond_angstrom": 2.406, "share_of_its_oxygens_on_Si": 0.47, "share_of_its_oxygens_on_Hf": 0.65}}, "Si_O_Si_bridges": 40, "oxygens_on_one_Si": 16, "O_O_bonds": 0}, "structure_from_the_learned_potentials": {"cell_angstrom": [10.5, 10.5, 30.0], "elements": "O Si O Si O O O Si O O Si Si O O Si Si O Si O Si O O O O O O Si O O Si Si O Si O O O O O O O O O Si O Si Si Si Si O O O O O O O O Si Si O O O O Si Si O O Si O O O O Si O O Hf O Hf O O O O O O O Hf Hf O Hf O O O O O O O O O O O Hf O Hf O O O Hf Hf O Hf O Hf O O O O Hf O O O O O Hf Hf Hf O Hf O Hf O O O O O Hf Hf O Hf Hf Hf O Hf O Hf O O O O O La La O O Gd O Gd La Gd La Gd O O O O O", "tags": "10011010111001110001011000111001110010000001100101111000100010110011111012112111111111122212211122222221211122212221212122211111222121122221112211111111111111111111", "positions_angstrom": [[8.761, 4.049, 15.848], [8.084, 5.656, 6.872], [2.458, 1.23, 8.068], [8.924, 10.193, 12.573], [5.154, 4.317, 11.071], [4.621, 7.228, 5.777], [2.926, 2.929, 10.043], [8.967, 0.831, 7.456], [2.902, 5.726, 12.945], [6.179, 6.66, 9.975], [4.436, 2.911, 10.763], [7.81, 8.662, 7.073], [7.625, 8.585, 8.706], [8.487, 6.972, 10.755], [1.504, 6.449, 12.558], [7.253, 7.88, 10.12], [8.011, 5.58, 8.5], [2.859, 3.557, 6.039], [8.404, 7.239, 6.545], [9.867, 4.221, 12.068], [5.014, 1.647, 7.514], [6.853, 8.777, 11.403], [2.106, 1.34, 13.127], [6.356, 9.006, 6.441], [0.539, 3.223, 8.236], [4.599, 8.04, 8.24], [7.847, 4.136, 14.498], [9.263, 4.491, 10.59], [0.2, 5.484, 12.594], [5.016, 5.669, 6.191], [3.93, 6.607, 8.666], [0.304, 2.93, 11.939], [1.243, 7.366, 9.517], [4.407, 2.032, 12.112], [9.648, 1.973, 6.507], [4.716, 5.544, 7.768], [1.056, 0.684, 10.758], [10.43, 6.488, 9.224], [6.643, 5.344, 6.107], [5.637, 10.237, 9.03], [2.336, 6.854, 8.424], [2.965, 3.714, 7.65], [6.07, 1.26, 8.661], [8.689, 3.954, 13.116], [5.165, 5.91, 11.003], [10.417, 3.417, 6.717], [4.815, 8.59, 6.711], [7.09, 1.208, 14.235], [9.85, 0.458, 8.75], [7.588, 0.7, 12.696], [3.805, 6.286, 10.241], [10.284, 0.508, 13.039], [1.52, 7.18, 11.098], [3.967, 4.629, 5.444], [7.546, 1.38, 8.014], [0.984, 8.976, 9.316], [5.828, 8.892, 19.512], [3.644, 0.997, 6.926], [3.87, 9.921, 6.496], [9.304, 4.615, 6.487], [5.678, 2.164, 9.954], [1.226, 3.705, 5.735], [9.06, 5.833, 9.722], [0.838, 1.454, 12.18], [8.76, 9.914, 6.668], [3.258, 1.998, 5.679], [0.064, 10.168, 9.94], [3.323, 7.895, 15.558], [5.62, 0.615, 14.556], [3.637, 9.034, 12.724], [8.742, 9.036, 13.7], [2.073, 2.758, 8.602], [3.605, 3.68, 16.421], [3.238, 9.098, 22.735], [10.202, 3.698, 20.388], [4.874, 8.26, 20.735], [1.485, 7.984, 23.02], [2.184, 1.678, 18.37], [10.243, 3.595, 18.412], [7.566, 5.313, 18.266], [9.822, 0.135, 17.392], [8.532, 7.742, 20.929], [0.874, 5.28, 16.686], [3.029, 0.295, 15.631], [3.035, 1.89, 20.234], [3.176, 5.559, 20.4], [1.884, 9.144, 17.983], [10.236, 0.071, 24.123], [8.485, 4.168, 24.549], [4.984, 4.168, 24.556], [10.271, 6.925, 18.456], [8.487, 1.362, 24.498], [1.488, 9.422, 24.547], [3.178, 3.909, 19.192], [5.305, 5.328, 20.188], [3.035, 10.498, 20.28], [10.235, 9.098, 22.734], [8.484, 9.42, 24.549], [4.985, 6.611, 24.499], [3.237, 5.318, 24.125], [10.233, 1.321, 22.538], [3.238, 0.067, 24.126], [1.482, 6.612, 24.492], [1.352, 2.621, 20.947], [1.482, 1.364, 24.495], [2.986, 8.714, 19.58], [10.32, 6.917, 20.424], [0.622, 9.403, 15.64], [6.736, 0.069, 24.125], [3.238, 3.848, 22.734], [8.484, 2.733, 23.023], [8.507, 2.544, 20.812], [6.732, 3.849, 22.735], [3.237, 1.321, 22.543], [4.986, 9.419, 24.552], [1.81, 3.589, 17.36], [6.73, 6.572, 22.543], [9.27, 7.301, 16.038], [6.733, 9.1, 22.733], [1.543, 7.931, 20.86], [10.235, 6.57, 22.539], [8.484, 7.984, 23.023], [6.734, 5.317, 24.127], [8.935, 9.367, 15.94], [4.966, 2.424, 20.816], [9.297, 5.677, 17.195], [4.7, 9.218, 18.361], [3.953, 7.362, 13.72], [1.488, 4.17, 24.549], [3.237, 6.572, 22.541], [4.989, 1.362, 24.501], [5.711, 8.098, 14.467], [8.487, 6.609, 24.493], [1.384, 0.38, 16.986], [7.164, 6.244, 20.26], [10.237, 3.846, 22.734], [4.986, 7.981, 23.024], [1.487, 2.732, 23.021], [10.236, 5.318, 24.122], [8.96, 5.268, 20.505], [6.742, 1.618, 20.367], [6.748, 7.688, 19.004], [4.985, 2.731, 23.026], [6.734, 1.323, 22.541], [0.986, 2.241, 16.16], [7.155, 9.4, 16.62], [1.125, 5.237, 20.533], [6.668, 2.378, 18.492], [8.729, 2.101, 17.244], [3.772, 2.282, 14.492], [6.628, 10.238, 19.923], [1.409, 7.6, 13.686], [5.046, 9.408, 16.117], [8.336, 0.851, 15.192], [1.394, 7.458, 16.588], [5.142, 10.322, 11.333], [7.307, 7.292, 13.402], [5.381, 4.288, 18.058], [1.866, 9.734, 13.937], [7.058, 5.498, 14.55], [3.088, 6.698, 18.872], [6.817, 2.831, 14.449], [5.433, 6.515, 12.454], [9.388, 9.764, 11.047]]}, "structure_after_r2SCAN": {"cell_angstrom": [10.5, 10.5, 30.0], "elements": "O Si O Si O O O Si O O Si Si O O Si Si O Si O Si O O O O O O Si O O Si Si O Si O O O O O O O O O Si O Si Si Si Si O O O O O O O O Si Si O O O O Si Si O O Si O O O O Si O O Hf O Hf O O O O O O O Hf Hf O Hf O O O O O O O O O O O Hf O Hf O O O Hf Hf O Hf O Hf O O O O Hf O O O O O Hf Hf Hf O Hf O Hf O O O O O Hf Hf O Hf Hf Hf O Hf O Hf O O O O O La La O O Gd O Gd La Gd La Gd O O O O O", "tags": "10011010111001110001011000111001110010000001100101111000100010110011111012112111111111122212211122222221211122212221212122211111222121122221112211111111111111111111", "positions_angstrom": [[8.816, 4.216, 15.723], [8.084, 5.656, 6.872], [2.458, 1.23, 8.068], [8.986, 10.306, 12.506], [5.215, 4.353, 11.002], [4.621, 7.228, 5.777], [2.944, 2.958, 10.03], [8.967, 0.831, 7.456], [2.961, 5.771, 12.939], [6.197, 6.715, 9.929], [4.47, 2.961, 10.729], [7.81, 8.662, 7.073], [7.625, 8.585, 8.706], [8.49, 6.978, 10.766], [1.55, 6.482, 12.548], [7.271, 7.916, 10.135], [8.011, 5.58, 8.5], [2.859, 3.557, 6.039], [8.404, 7.239, 6.545], [9.912, 4.262, 12.037], [5.014, 1.647, 7.514], [6.91, 8.829, 11.412], [2.203, 1.362, 13.006], [6.356, 9.006, 6.441], [0.539, 3.223, 8.236], [4.599, 8.04, 8.24], [7.833, 4.208, 14.417], [9.288, 4.497, 10.564], [0.241, 5.516, 12.586], [5.016, 5.669, 6.191], [3.93, 6.607, 8.666], [0.387, 3.0, 11.894], [1.242, 7.368, 9.508], [4.464, 2.126, 12.098], [9.648, 1.973, 6.507], [4.716, 5.544, 7.768], [1.086, 0.75, 10.674], [10.43, 6.488, 9.224], [6.643, 5.344, 6.107], [5.637, 10.237, 9.03], [2.336, 6.854, 8.424], [2.965, 3.714, 7.65], [6.07, 1.26, 8.661], [8.696, 4.029, 13.056], [5.225, 5.943, 10.971], [10.417, 3.417, 6.717], [4.815, 8.59, 6.711], [7.166, 1.303, 14.105], [9.85, 0.458, 8.75], [7.674, 0.835, 12.568], [3.84, 6.308, 10.245], [10.35, 0.606, 12.968], [1.565, 7.169, 11.069], [3.967, 4.629, 5.444], [7.546, 1.38, 8.014], [0.984, 8.976, 9.316], [5.965, 9.236, 19.244], [3.644, 0.997, 6.926], [3.87, 9.921, 6.496], [9.304, 4.615, 6.487], [5.687, 2.182, 9.931], [1.226, 3.705, 5.735], [9.056, 5.845, 9.72], [0.914, 1.518, 12.103], [8.76, 9.914, 6.668], [3.258, 1.998, 5.679], [0.098, 10.188, 9.915], [3.439, 8.019, 15.424], [5.701, 0.678, 14.353], [3.732, 9.044, 12.649], [8.799, 9.197, 13.661], [2.073, 2.758, 8.602], [3.67, 3.983, 16.204], [3.314, 9.53, 22.412], [10.275, 4.081, 20.111], [5.032, 8.62, 20.509], [1.562, 8.416, 22.697], [2.198, 2.005, 18.184], [10.339, 3.791, 18.177], [7.639, 5.612, 18.051], [9.934, 0.405, 17.22], [8.611, 8.128, 20.63], [0.896, 5.547, 16.549], [3.106, 0.411, 15.539], [3.149, 2.336, 19.966], [3.256, 5.921, 20.118], [2.002, 9.55, 17.979], [10.312, 0.503, 23.8], [8.561, 4.6, 24.226], [5.06, 4.6, 24.234], [10.21, 7.342, 18.123], [8.564, 1.794, 24.175], [1.564, 9.854, 24.224], [3.253, 4.284, 18.918], [5.346, 5.744, 19.901], [3.566, 10.989, 19.939], [10.311, 9.53, 22.411], [8.561, 9.852, 24.226], [5.061, 7.043, 24.176], [3.313, 5.75, 23.802], [10.309, 1.753, 22.216], [3.314, 0.499, 23.803], [1.559, 7.044, 24.169], [1.439, 3.037, 20.655], [1.558, 1.796, 24.173], [3.146, 9.176, 19.525], [10.377, 7.319, 20.112], [0.706, 9.455, 15.663], [6.812, 0.501, 23.802], [3.314, 4.28, 22.411], [8.56, 3.165, 22.7], [8.547, 2.944, 20.48], [6.808, 4.281, 22.413], [3.314, 1.753, 22.22], [5.062, 9.851, 24.23], [1.856, 3.826, 17.106], [6.806, 7.004, 22.22], [8.908, 7.418, 15.652], [6.809, 9.532, 22.41], [1.556, 8.401, 20.587], [10.312, 7.002, 22.216], [8.56, 8.416, 22.7], [6.81, 5.749, 23.804], [9.009, 9.543, 15.827], [5.068, 2.902, 20.545], [9.303, 5.964, 16.907], [4.784, 9.465, 18.146], [4.091, 7.39, 13.633], [1.565, 4.602, 24.226], [3.313, 7.003, 22.219], [5.065, 1.794, 24.178], [5.826, 8.143, 14.39], [8.563, 7.041, 24.17], [1.458, 0.614, 16.851], [7.244, 6.59, 20.004], [10.313, 4.278, 22.411], [5.062, 8.413, 22.701], [1.564, 3.164, 22.699], [10.313, 5.75, 23.799], [9.059, 5.663, 20.224], [6.782, 1.987, 20.094], [6.862, 8.012, 18.746], [5.061, 3.163, 22.703], [6.81, 1.755, 22.218], [1.22, 2.457, 15.856], [7.265, 9.725, 16.551], [1.189, 5.655, 20.197], [6.653, 2.693, 18.208], [8.75, 2.286, 17.125], [3.765, 2.4, 14.414], [6.732, 10.606, 19.64], [1.415, 7.667, 13.613], [5.15, 9.57, 15.935], [8.446, 0.991, 15.041], [1.704, 7.64, 16.733], [5.208, 10.382, 11.366], [7.512, 7.31, 13.459], [5.477, 4.656, 17.746], [1.944, 9.762, 13.893], [6.91, 5.482, 14.515], [3.107, 7.143, 18.647], [6.844, 2.891, 14.401], [5.539, 6.543, 12.41], [9.448, 9.773, 11.028]]}, "run_times": ["melt and quench of 2 cells with the learned potential PET-MAD, 64 runs (164 atoms): 2,233 to 5,214 s each on 4 vCPUs (AMD EPYC, Intel Xeon).", "r²SCAN relaxation in VASP, 128 runs (164 atoms): 1,324 to 6,794 s each on 16 vCPUs (AMD EPYC, Intel Xeon).", "HSE06 single point in VASP, 4 runs (164 atoms): 1,535 to 2,508 s each on 16 vCPUs (AMD EPYC)."]}